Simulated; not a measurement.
{"formula": "TlErTe2", "space_group": "R-3m", "property": "lattice thermal conductivity", "of": {"temperature_K": 600}, "method": {"name": "the phonons' Boltzmann equation with three-phonon, four-phonon and isotope scattering, and wave-like tunnelling between branches, on forces from r²SCAN+rVV10", "program": "Our DFT code, phono3py 4.13 and FourPhonon 1.3, with our own scripts for the force constants", "known_error": "In our tests near 300 K, some in PBEsol, crystals that were too anharmonic for this method or had imaginary modes came out at 0.3 to 4 times the measured value."}, "notes": ["The crystal is taken as perfectly ordered, and any mixing of its elements on one kind of site, as in a solid solution, would usually lower the conductivity, and greatly if their masses differ widely.", "Wavevectors q are in the reciprocal axes of the conventional cell.", "The vibrations are calculated without spin–orbit coupling, which can shift them with such heavy atoms.", "Our tests of these vibrations against measurement had no crystal with a partly filled 4f shell in the core.", "The remaining notes are on the crystal's structure and ground state.", "Er is calculated as trivalent, with its 4f electrons held in the core, so their moment and levels are left out. Its PAW file is pslibrary's, regenerated with an added f projector that was set by agreement with VASP.", "Without spin–orbit coupling, a narrow gap in r²SCAN+rVV10 of a compound of Sb, Te, Hg or Tl can be too wide as well as too narrow.", "With spin–orbit coupling a gap in r²SCAN+rVV10 is usually too narrow, so it needn't be nearer the real one than the gap without.", "The ground state's values with spin–orbit coupling are our DFT code's without it, plus the changes that VASP finds in r²SCAN, since our DFT code can't add it with our PAW files that hold 4f electrons in the core."], "caution": "Some of these results are doubtful; see the notes after them.", "values": {"conductivity_W_per_m_K": null}, "structure": {"cell": {"a": 4.369, "c": 24.278}, "sites": [["Tl", "3a", 0, 0, 0], ["Er", "3b", 0, 0, 0.5], ["Te", "6c", 0, 0, 0.2377]], "relaxed_in": "r²SCAN+rVV10", "starting_structure": "a calculated one from the Materials Project"}, "ground_state": {"method": "r²SCAN+rVV10", "program": "our DFT code", "energy_above_hull_meV_per_atom": 0, "magnetic_order_without_4f_moments": "none"}, "notes_on_the_results": {"notes": ["The conductivity isn't settled, since in displacements as large as thermal motion's at 600 K the cubic forces are 31.4% of the harmonic ones, and we trust force constants of the lattice at rest only up to 30%. Its phonons' widths are on average 7.4% of their frequencies. The fitted force constants give no imaginary phonon.", "The solution itself came to 0.64 W/(m K), as a mean over directions. That and the figures below may be far off, and count as no values. In our tests, crystals that were too anharmonic mostly came out at 0.4 to 0.9 times their measured conductivities, but CuI at 4 times. The force constants were fitted to the forces in 108 randomly displaced supercells, with Born charges found by perturbation theory in our DFT code with r²SCAN.", "By direction, the solution came to 0.67 W/(m K) in the plane of a and b, and 0.57 along c.", "The heat capacity is 1.23 MJ/(m³ K). In displacements as large as classical thermal motion's, the cubic forces are 31% of the harmonic ones. The strongest bonds set that figure, which says little of a loosely held atom. Over all the modes, most of which carry little heat, the phonons' widths are on average 7.4% of their frequencies, and would be 4.9% without four-phonon scattering. Four-phonon collisions make 27% of the scattering of those that carry the heat.", "Half of the heat is carried by phonons below 27 cm⁻¹, and nine tenths below 100, in a spectrum that reaches 161. Half is carried by free paths of over 7.4 nm, in modes that hold 1.7% of the heat capacity. Half is carried by phonons that are faster than 1.4 km/s, and half by those that live longer than 4.6 ps. These medians follow whichever modes still carry the heat, so more scattering can raise them.", "By frequency, in steps of 20 cm⁻¹ from zero, the shares of the heat are 34, 39, 8, 7, 1, 4 and 5%, with 1% above 140. By branch, counted from the lowest at each wavevector, the first 6 carry 33, 25, 17, 3, 6 and 5%, and the other 6 together 11%.", "These are the 8 modes with the largest shares of the heat on this mesh of 3,969 wavevectors, each with its number of equivalent wavevectors, its frequency, speed and lifetime, and their joint share: branch 3 at q = (1/21, 0, 0), ×6, 12 cm⁻¹, 3.1 km/s, 27 ps, 4.0%; branch 2 at q = (1/21, 0, 1/3), ×6, 10 cm⁻¹, 1.8 km/s, 71 ps, 3.2%; branch 1 at q = (0, 1/21, 1/3), ×6, 9 cm⁻¹, 1.6 km/s, 89 ps, 3.2%; branch 2 at q = (1/21, 0, 0), ×6, 7 cm⁻¹, 2.0 km/s, 41 ps, 2.4%; branch 3 at q = (0, 0, 1/3), ×2, 13 cm⁻¹, 2.8 km/s, 48 ps, 2.4%; branch 1 at q = (1/21, 0, 1/3), ×6, 9 cm⁻¹, 1.4 km/s, 63 ps, 1.8%; branch 2 at q = (1/21, 1/21, 1/3), ×12, 14 cm⁻¹, 2.0 km/s, 18 ps, 1.7%; branch 1 at q = (1/21, 0, 0), ×6, 7 cm⁻¹, 2.0 km/s, 24 ps, 1.5%. The modes nearest Γ also stand for the longer waves that the mesh misses, so their shares, and those of the lowest frequencies, depend on the mesh. The four-phonon rates are sampled at random, so the lifetime and share of a mode that is scattered mostly that way can be far off.", "It would be 40% higher without four-phonon scattering, the same with one isotope of each element, and 1% lower by relaxation times, which treat every collision as resisting the flow. Tunnelling between modes gives 17% of it, or 0.11 W/(m K), which is left out of the shares of the heat above. Our own correction for the longest sound waves, which phono3py's mesh samples poorly, gives 8% of the conductivity. In grains of 100 nm, whose walls scatter every phonon, it is 0.54 W/(m K), or 84% as much. That includes 0.11 W/(m K) of tunnelling, which was calculated again with the walls' scattering added to the modes' widths. Of the heat in those grains, tunnelling aside, half is carried below 31 cm⁻¹ and nine tenths below 112, and the lowest three branches carry 69%. With tunnelling, the conductivity within such a grain is 0.59 W/(m K) along a, 0.59 along b and 0.45 along c. Tunnelling isn't calculated again for the mean values without four-phonon scattering and with one isotope of each element, but is held at 0.11 W/(m K).", "By the fitted force constants, the lowest optical mode at Γ is 44 cm⁻¹, moving the atoms mostly perpendicular to c, with 67% of its kinetic energy on Tl, 18% on Er and 15% on Te; and the lowest mode of the waves that double the cell, at q = (0, 1/2, 1), is 31 cm⁻¹, with 74% of its kinetic energy on Tl, 16% on Te and 10% on Er. Under 40 cm⁻¹ the fit can be off by tens of cm⁻¹, and can hide a weak instability. A mode can be low because its atoms are heavy, so these shares needn't show which atom is held most loosely.", "At 600 K its phonons are strongly damped. Heat then also shifts their frequencies, which is left out, and can change the value by a third or more. The 4f levels of Er, which scatter phonons and hold heat in a real crystal, are left out.", "A separate calculation of its harmonic spectrum, by frozen waves, found no imaginary mode at its own wavevectors.", "The remaining notes are on the crystal's structure and ground state.", "The ground state's band edges weren't searched for again with spin–orbit coupling, so its gap with that may be too wide."]}, "run_times": {"this_property": ["Drawing of randomly displaced supercells: 1 s on 4 vCPUs (AMD EPYC).", "Our DFT code, r²SCAN+rVV10 single point, 58 runs: from 6 s (24 atoms, 12 k-points) to 24 s (32 atoms, 18 k-points) on 16 vCPUs (AMD EPYC), summing to 14 min.", "Our DFT code, r²SCAN+rVV10 single point, 54 runs: from 12 s (16 atoms, 2×2×2 k-mesh) to 35 s (24 atoms, 2×2×2 k-mesh) on 4 vCPUs (AMD EPYC), summing to 21 min.", "Our DFT code, r²SCAN DFPT permittivity and Born charges with their ground state (4 atoms, 108 k-points, 864-point k-mesh for the field's response in a reduced basis, 1,176-point k-mesh for the sum of the electric susceptibility): 4.0 min on 4 vCPUs (AMD EPYC).", "phono3py and FourPhonon, phonon Boltzmann transport with three-phonon scattering and randomly sampled four-phonon processes, after a fit of force constants to given forces (4 atoms, 3,969 three-phonon q-points): 3.8 min on 16 vCPUs (AMD EPYC).", "Together these used 6.3 vCPU-hours."]}}